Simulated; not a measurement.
{"formula": "C16H24O6", "space_group": "P-1", "property": "effective masses", "method": {"name": "r²SCAN+rVV10 without spin–orbit coupling or phonons, as the bare bands' conductivity masses, averaged over each edge's carriers at 300 K", "program": "The DFT code and BoltzTraP2 26.3.1"}, "notes": ["A carrier's mass is the harmonic mean over directions.", "The distance to the next band is the least at one k-point, among the states within 0.1 eV of the edge.", "Values are capped at 50 mₑ. A heavier mass is only rough, and the interpolation's noise can make it far too light.", "Coordinates of k are in the reciprocal axes of the conventional cell.", "The remaining notes are on the crystal's structure and ground state.", "In a crystal of molecules, the gap in r²SCAN+rVV10 was typically 35 to 45% narrower than by G₀W₀ in our tests."], "structure": {"cell": {"a": 6.064, "b": 7.204, "c": 9.967, "alpha": 95.27, "beta": 102.37, "gamma": 116.08}, "sites": [["C", "2i", 0.0133, 0.1468, 0.1103], ["C", "2i", 0.1131, 0.3456, 0.6224], ["C", "2i", 0.15, 0.8919, 0.0188], ["C", "2i", 0.1828, 0.048, 0.1414], ["C", "2i", 0.2607, 0.2216, 0.6536], ["C", "2i", 0.2928, 0.7754, 0.0367], ["C", "2i", 0.416, 0.2963, 0.8067], ["C", "2i", 0.432, 0.2459, 0.5574], ["H", "2i", -0.0109, 0.329, 0.6904], ["H", "2i", -0.0059, 0.2915, 0.5133], ["H", "2i", 0.0787, 0.6593, 0.8149], ["H", "2i", 0.1234, 0.0534, 0.6366], ["H", "2i", 0.1505, 0.975, 0.2319], ["H", "2i", 0.2456, 0.5142, 0.6378], ["H", "2i", 0.2976, 0.2726, 0.8786], ["H", "2i", 0.3219, 0.2088, 0.4476], ["H", "2i", 0.3814, 0.176, 0.1783], ["H", "2i", 0.4138, 0.5915, 0.4188], ["H", "2i", 0.4465, 0.5357, 0.1696], ["H", "2i", 0.4814, 0.858, 0.4297], ["O", "2i", 0.0391, 0.281, 0.2207], ["O", "2i", 0.2782, 0.6429, 0.9416], ["O", "2i", 0.4431, 0.8214, 0.167]], "relaxed_in": "r²SCAN+rVV10", "starting_structure": "a measured one from the Crystallography Open Database"}, "values": {"electron_mass_mₑ": 3.8, "electron_masses_by_direction_mₑ": {"at 14° from b": 1.8, "at 21° from the normal to the bc plane": 4.7, "normal to the ab plane": "over 50"}, "electron_density_of_states_mass_mₑ": 4.4, "effective_density_of_conduction_states_at_300_K_per_cm3": 2.3e+20, "conduction_bottom_at": "zone-boundary point k = (0.5, 0, −0.5)", "distance_to_the_next_conduction_band_eV": 0.65, "hole_mass_mₑ": 4.6, "hole_masses_by_direction_mₑ": {"at 16° from the normal to the bc plane": 2.9, "along b": 3.3, "normal to the ab plane": "over 50"}, "hole_density_of_states_mass_mₑ": 4.8, "effective_density_of_valence_states_at_300_K_per_cm3": 2.7e+20, "valence_top_at": "zone-boundary point k = (0, 0.5, 0)", "distance_to_the_next_valence_band_eV": 0.29}, "ground_state": {"method": "r²SCAN+rVV10", "program": "dft", "energy_above_hull_meV_per_atom": 135, "magnetic_order": "none"}, "notes_on_the_results": {"notes": ["Electrons, whose edge lies at the zone-boundary point k = (0.5, 0, −0.5): 1.77 mₑ at 14° from b, 4.71 at 21° from the normal to the bc plane and 67 normal to the ab plane, with a harmonic mean of 3.79. Their density-of-states mass, with all bands and valleys, is 4.41 mₑ. At the edge's own wavevector, the next band lies 0.97 eV higher. Among the states within 0.1 eV of the edge, that vertical distance falls to about 0.65 eV.", "Holes, whose edge lies at the zone-boundary point k = (0, 0.5, 0): 2.89 mₑ at 16° from the normal to the bc plane, 3.33 along b and 130 normal to the ab plane, with a harmonic mean of 4.59. Their density-of-states mass, with all bands and valleys, is 4.83 mₑ. At the edge's own wavevector, the next band lies 0.43 eV lower. Among the states within 0.1 eV of the edge, that vertical distance falls to about 0.29 eV.", "The remaining notes are on the crystal's structure and ground state.", "Its volume ends 11% smaller than in the measured structure from which it began. The calculation leaves out thermal and zero-point expansion."], "on_the_method": {"known_error": "We have no test on crystals of molecules or on bands as narrow as its electrons' and holes', whose masses depend strongly on the functional, and whose real carriers often hop as small polarons."}}, "run_times": {"this_property": ["r²SCAN+rVV10 single point with band energies, 4 runs (46 atoms, 30 k-points): from 13 s (bands at 76 k-points) to 27 s (bands at 320 k-points) on 16 vCPUs (AMD EPYC), summing to 76 s.", "BoltzTraP2, band interpolation and Boltzmann transport (46 atoms, 4 bands, 335 irreducible k-points): 2 s on 4 vCPUs (Intel Xeon).", "Together these used 20 vCPU-minutes."]}}